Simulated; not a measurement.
{"material": "amorphous Al₀.₅Ho₀.₅O₁.₂₉N₀.₁₄ on 4H-SiC", "family": "amorphous insulators on GaN and silicon carbide", "design": {"channel": "4H-SiC", "host": "Ho", "guest": "Al", "share": 0.5, "nitrogen": 0.1}, "what": "one cell of amorphous Al₀.₅Ho₀.₅O₁.₂₉N₀.₁₄", "formula": "Al22Ho22N6O57", "method": "Quenched from the melt with the learned potential PET-MAD, which also gave the vibrations, and relaxed with its cell in r²SCAN (our DFT code). The gap with vibrations is from one snapshot, so its difference from the gap at rest is noisy. A gap is at Γ. It passes over one filled level for every 20 anions, and up to as many empty ones that are spread over fewer than ten atoms. The optical permittivity is from r²SCAN in VASP.", "check_against_measurements": {"summary": "Barriers for holes were compared with 18 photoemission values from three groups, mostly of simple oxides on GaN. A change of insulator within one group's values was 0.63 eV off, against 1.03 eV for predicting no change, but among the metal oxides alone it was hardly better than predicting no change. Barriers for electrons failed the same check (1.6 eV off, no better than no change), and oxynitrides, the interface's own dipole and the other properties are unchecked.", "properties": {"barrier for holes": {"bar": "missed, with an error in a change of 0.63 eV, where 0.5 was allowed and predicting no change gives 1.03", "least_change_taken_as_resolved": "0.65 eV"}}, "failed": {"barrier for electrons": "an error in a change of 1.63 eV, against a bar of 0.50 and 1.60 for predicting no change"}}, "known_limit": "Against 12 measured cases on GaN and SiC, ten of this method's conduction edges were within about 0.8 eV, as often high as low. MgO's was about 3 eV too low, and that of an oxide of Al and Ti 1.5 eV too high. So a change in the barrier for electrons between insulators was no better than predicting none. Where our DFT code holds a lanthanide's 4f shell in the core, it uses pslibrary's PAW files with an added f projector. That projector was set by agreement with VASP, so a repeat in VASP isn't wholly independent.", "caveats": ["The learned potential treated Ho as Y. DFT has Ho with its 4f shell in the core, so the edges leave out any 4f levels.", "By our own rule, a cell is partly crystallised if its cations' strongest Bragg peak is over half a perfect crystal's. Glassy ones have 0.15 to 0.4 of it, and some lie between.", "The hybrid's gaps of these glasses can miss those of real films by about 2 eV either way. Silica's is 9.9 eV against a measured 8.9 (Afanas'ev and Stesmans, 2000), and MgO's barriers on GaN are 2.3 eV for holes and 0.1 for electrons, against a measured 1.2 and 2.8 (Supardan and colleagues, 2019)."], "quench_ps": 13.8, "partly_crystallised": false, "density_g_cm3": 5.798, "optical_permittivity_zz": 3.264, "gap_ev": {"r2scan": 3.495, "hse06": 4.382, "dielectric_dependent_pbe0": 5.593, "dielectric_dependent_pbe0_with_vibrations": 5.432}, "cations": {"Al": {"anions_around": 4.045, "median_bond_angstrom": 1.785}, "Ho": {"anions_around": 6.318, "median_bond_angstrom": 2.296}}, "largest_force_left_ev_angstrom": 0.026, "structure_from_learned_potential": {"lattice_angstrom": [[11.475, 0.0, 0.0], [0.0, 11.475, 0.0], [0.0, 0.0, 11.475]], "sites_fractional": [["Ho", 0.6493, 0.5111, 0.9434], ["Al", 0.3427, 0.4925, 0.341], ["Ho", 0.7138, 0.984, 0.1849], ["O", 0.1164, 0.0371, 0.6113], ["Al", 0.9876, 0.0419, 0.5309], ["O", 0.0041, 0.5721, 0.1977], ["Al", 0.4951, 0.8199, 0.5733], ["Ho", 0.0077, 0.7405, 0.5399], ["O", 0.007, 0.1374, 0.4125], ["O", 0.4577, 0.5522, 0.9247], ["O", 0.9931, 0.278, 0.7069], ["Ho", 0.2269, 0.0913, 0.0137], ["Ho", 0.5486, 0.3074, 0.1203], ["O", 0.7551, 0.6078, 0.0757], ["O", 0.4673, 0.7319, 0.0869], ["O", 0.6811, 0.3282, 0.2753], ["O", 0.6225, 0.7386, 0.8667], ["N", 0.4216, 0.8744, 0.7041], ["Al", 0.5747, 0.3635, 0.3827], ["Ho", 0.8304, 0.43, 0.1767], ["Al", 0.8747, 0.1791, 0.7158], ["Al", 0.7184, 0.8512, 0.908], ["O", 0.8823, 0.094, 0.8422], ["O", 0.0456, 0.0669, 0.0489], ["Ho", 0.379, 0.4188, 0.8203], ["O", 0.2904, 0.2347, 0.8642], ["O", 0.7635, 0.5583, 0.3006], ["Al", 0.0788, 0.2656, 0.3676], ["Ho", 0.2164, 0.8877, 0.7148], ["O", 0.1766, 0.4827, 0.6685], ["O", 0.1938, 0.739, 0.584], ["Ho", 0.7488, 0.875, 0.4517], ["O", 0.4963, 0.956, 0.2081], ["N", 0.2478, 0.5808, 0.046], ["O", 0.0094, 0.5726, 0.4564], ["O", 0.8396, 0.7888, 0.8345], ["Al", 0.4358, 0.1717, 0.8641], ["O", 0.2407, 0.9424, 0.1498], ["Al", 0.343, 0.2107, 0.2921], ["Ho", 0.4298, 0.7311, 0.8499], ["O", 0.5981, 0.4968, 0.4656], ["O", 0.8591, 0.1153, 0.5778], ["O", 0.4097, 0.6084, 0.2626], ["N", 0.5243, 0.2949, 0.9123], ["Ho", 0.8066, 0.2167, 0.3945], ["Al", 0.5053, 0.9951, 0.3602], ["O", 0.0426, 0.6084, 0.8788], ["O", 0.6488, 0.9793, 0.8537], ["O", 0.8151, 0.4287, 0.5261], ["O", 0.1894, 0.2008, 0.2825], ["Al", 0.9658, 0.7061, 0.7977], ["Ho", 0.0179, 0.0633, 0.2308], ["O", 0.7361, 0.3474, 0.0287], ["O", 0.0627, 0.7832, 0.0289], ["O", 0.1928, 0.4872, 0.2898], ["O", 0.7761, 0.6931, 0.5045], ["O", 0.1898, 0.7306, 0.2381], ["N", 0.9575, 0.3467, 0.3011], ["O", 0.9189, 0.6303, 0.674], ["Ho", 0.986, 0.4548, 0.6189], ["Al", 0.4728, 0.5404, 0.5777], ["O", 0.6204, 0.2599, 0.4907], ["O", 0.6535, 0.0245, 0.3746], ["Al", 0.0377, 0.4866, 0.3343], ["Ho", 0.8869, 0.7342, 0.1438], ["Al", 0.7536, 0.5503, 0.4502], ["O", 0.9957, 0.8783, 0.2296], ["O", 0.39, 0.1733, 0.1482], ["O", 0.2848, 0.2663, 0.6118], ["O", 0.483, 0.3975, 0.6524], ["O", 0.1133, 0.3617, 0.479], ["O", 0.7323, 0.805, 0.2622], ["Al", 0.4741, 0.0559, 0.0934], ["Ho", 0.9841, 0.9518, 0.904], ["Al", 0.4077, 0.5846, 0.0761], ["Ho", 0.7093, 0.1811, 0.9195], ["O", 0.5378, 0.4958, 0.1172], ["O", 0.4654, 0.8588, 0.4233], ["O", 0.3779, 0.5954, 0.7127], ["Ho", 0.6179, 0.6472, 0.2122], ["N", 0.3314, 0.5213, 0.498], ["O", 0.6152, 0.1158, 0.0832], ["O", 0.0345, 0.8309, 0.7409], ["O", 0.413, 0.0445, 0.9548], ["O", 0.633, 0.8968, 0.6122], ["Al", 0.1254, 0.8421, 0.1562], ["Al", 0.5507, 0.9684, 0.7344], ["Al", 0.2573, 0.6078, 0.6183], ["Ho", 0.1551, 0.183, 0.728], ["O", 0.8387, 0.1059, 0.2426], ["O", 0.2458, 0.7684, 0.8649], ["O", 0.5461, 0.677, 0.5907], ["O", 0.797, 0.8884, 0.036], ["N", 0.423, 0.3479, 0.3284], ["O", 0.4904, 0.1146, 0.7261], ["Al", 0.1584, 0.675, 0.9494], ["Al", 0.1625, 0.5896, 0.1776], ["O", 0.7455, 0.2493, 0.7499], ["O", 0.4079, 0.1073, 0.395], ["Al", 0.24, 0.3987, 0.5526], ["Ho", 0.3675, 0.7996, 0.2384], ["Ho", 0.7198, 0.6935, 0.6958], ["Ho", 0.6731, 0.3771, 0.6462], ["O", 0.1603, 0.0267, 0.8471], ["Ho", 0.4519, 0.2036, 0.5613], ["O", 0.9319, 0.9067, 0.4842], ["O", 0.699, 0.5223, 0.7611]]}, "structure_after_r2scan": {"lattice_angstrom": [[11.377, -0.028, -0.084], [-0.028, 11.269, -0.034], [-0.084, -0.034, 11.656]], "sites_fractional": [["Ho", 0.6475, 0.51, 0.9448], ["Al", 0.3449, 0.499, 0.3453], ["Ho", 0.7129, 0.9846, 0.1826], ["O", 0.1123, 0.0336, 0.6102], ["Al", 0.9841, 0.0396, 0.5261], ["O", 0.0024, 0.583, 0.2031], ["Al", 0.4993, 0.8209, 0.5716], ["Ho", 0.0014, 0.7372, 0.5496], ["O", 0.9975, 0.1331, 0.4068], ["O", 0.454, 0.5541, 0.9199], ["O", 0.9901, 0.2736, 0.7055], ["Ho", 0.2295, 0.0955, 0.0052], ["Ho", 0.5489, 0.3066, 0.1203], ["O", 0.7546, 0.6065, 0.0817], ["O", 0.4736, 0.732, 0.0918], ["O", 0.6761, 0.3261, 0.2767], ["O", 0.6238, 0.7332, 0.8682], ["N", 0.4215, 0.8772, 0.6975], ["Al", 0.5712, 0.3614, 0.3839], ["Ho", 0.8261, 0.4302, 0.1816], ["Al", 0.8707, 0.1719, 0.7151], ["Al", 0.7193, 0.8495, 0.9097], ["O", 0.8814, 0.0887, 0.8409], ["O", 0.0487, 0.0717, 0.0407], ["Ho", 0.3842, 0.4143, 0.8141], ["O", 0.2928, 0.2341, 0.8579], ["O", 0.7577, 0.5545, 0.3065], ["Al", 0.075, 0.2641, 0.3706], ["Ho", 0.2144, 0.8862, 0.7148], ["O", 0.1775, 0.4755, 0.6697], ["O", 0.1892, 0.7361, 0.589], ["Ho", 0.7456, 0.871, 0.4514], ["O", 0.5018, 0.9582, 0.2098], ["N", 0.2485, 0.5912, 0.0567], ["O", 0.0065, 0.5714, 0.4597], ["O", 0.8411, 0.7853, 0.8388], ["Al", 0.4398, 0.1705, 0.863], ["O", 0.2535, 0.9471, 0.1345], ["Al", 0.3413, 0.2113, 0.2903], ["Ho", 0.4324, 0.7309, 0.8355], ["O", 0.5971, 0.4931, 0.472], ["O", 0.8552, 0.112, 0.5758], ["O", 0.4236, 0.6199, 0.2852], ["N", 0.5276, 0.2986, 0.9112], ["Ho", 0.7964, 0.2079, 0.3928], ["Al", 0.5135, 0.9995, 0.3585], ["O", 0.0461, 0.6064, 0.8855], ["O", 0.6488, 0.978, 0.8546], ["O", 0.8137, 0.4216, 0.5271], ["O", 0.1862, 0.2003, 0.2856], ["Al", 0.9664, 0.6993, 0.8016], ["Ho", 0.0109, 0.0849, 0.2168], ["O", 0.7331, 0.347, 0.0332], ["O", 0.0646, 0.7896, 0.0298], ["O", 0.193, 0.4979, 0.2946], ["O", 0.7766, 0.6904, 0.5114], ["O", 0.1899, 0.7458, 0.2414], ["N", 0.9595, 0.3487, 0.2984], ["O", 0.917, 0.621, 0.6802], ["Ho", 0.9864, 0.4477, 0.6149], ["Al", 0.4738, 0.5366, 0.5781], ["O", 0.6178, 0.2552, 0.4893], ["O", 0.6644, 0.0324, 0.3716], ["Al", 0.0364, 0.4921, 0.334], ["Ho", 0.8869, 0.7411, 0.1456], ["Al", 0.7522, 0.5465, 0.4536], ["O", 0.9973, 0.8975, 0.2205], ["O", 0.388, 0.1754, 0.1468], ["O", 0.284, 0.2563, 0.6087], ["O", 0.4825, 0.3896, 0.65], ["O", 0.1102, 0.3558, 0.4843], ["O", 0.7368, 0.8054, 0.2642], ["Al", 0.47, 0.0535, 0.0932], ["Ho", 0.987, 0.9491, 0.902], ["Al", 0.4086, 0.5882, 0.0639], ["Ho", 0.7112, 0.1825, 0.922], ["O", 0.5316, 0.4967, 0.1137], ["O", 0.4825, 0.861, 0.4227], ["O", 0.3792, 0.5916, 0.7111], ["Ho", 0.6164, 0.6465, 0.2145], ["N", 0.3297, 0.5181, 0.5011], ["O", 0.6127, 0.1144, 0.0796], ["O", 0.0333, 0.8259, 0.7427], ["O", 0.4141, 0.0446, 0.9531], ["O", 0.638, 0.8979, 0.6143], ["Al", 0.1291, 0.8569, 0.1535], ["Al", 0.5548, 0.9699, 0.7327], ["Al", 0.256, 0.6037, 0.6188], ["Ho", 0.1533, 0.1811, 0.7249], ["O", 0.8315, 0.1191, 0.2284], ["O", 0.2499, 0.7676, 0.8641], ["O", 0.5474, 0.6758, 0.5961], ["O", 0.7954, 0.8878, 0.038], ["N", 0.4201, 0.351, 0.3269], ["O", 0.4948, 0.1175, 0.7265], ["Al", 0.1614, 0.68, 0.9539], ["Al", 0.1618, 0.6011, 0.1842], ["O", 0.7432, 0.245, 0.7523], ["O", 0.4105, 0.108, 0.3916], ["Al", 0.2407, 0.3923, 0.5533], ["Ho", 0.3728, 0.8005, 0.2349], ["Ho", 0.7202, 0.6901, 0.6995], ["Ho", 0.6736, 0.3714, 0.6459], ["O", 0.1597, 0.0258, 0.8431], ["Ho", 0.4518, 0.1971, 0.5622], ["O", 0.9282, 0.9001, 0.4836], ["O", 0.6902, 0.5183, 0.7625]]}, "run_times": ["r²SCAN and HSE06 on the channel's crystal in our DFT code (8 atoms): 8 s on 16 vCPUs (Intel Xeon).", "melt, quench and vibrations of the glass with PET-MAD, 6 runs (107 atoms): 2,493 to 2,924 s each on 4 vCPUs (AMD EPYC).", "r²SCAN relaxation of the glass in our DFT code, 6 runs (107 atoms): 210 to 555 s each on 16 vCPUs (Intel Xeon).", "levels of the glass in our DFT code, once with HSE06 and twice with dielectric-dependent PBE0, 6 runs (107 atoms): 309 to 579 s each on 16 vCPUs (Intel Xeon).", "melt and quench of the insulator on the channel with PET-MAD, 10 runs (286 atoms): 838 to 1,569 s each on 16 vCPUs (AMD EPYC, Intel Xeon).", "r²SCAN relaxation of the stack in our DFT code, 10 runs (382 atoms): 249 to 784 s each on 16 vCPUs (Intel Xeon)."]}